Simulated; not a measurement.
{"film": "amorphous InGaZnO₄ of low density (4.75 g/cm³)", "defect": "one H in an oxygen vacancy", "method": "Plane-wave PAW DFT in VASP 6.6.1, with the potentials In_d, Ga_d_GW, Zn, O and H, at 450 eV, in a periodic amorphous cell of about 72 metal atoms, made self-consistent at the one k-point (¼, ¼, ¼). Each run begins with a rough one in PBEsol, which in a charged cell gives a BRMIX warning, as it starts from neutral atoms. Every run is a single point at a structure that r²SCAN relaxed in our DFT code, in a cell that a learned potential had quenched. A defect's structure is a minimum from a search about one site. It needn't be the lowest there, nor its charge the stable one. The cell has one defect for about 100 O, and a uniform background cancels any charge. Its O are matched to the perfect film's by the least movement, which also names any vacant site, and a distance from the defect is from the nearest of that site and its H. r²SCAN and LAK are meta-GGAs, and HSE06 is a screened hybrid. A quadrupole coupling, as NMR sees it, is C_Q = eQV_zz/h, where V_zz is the largest principal value in size of the electric field gradient at the nucleus, with the atoms at rest and no spin. η is that tensor's asymmetry, from 0 to 1, and near 1 the sign of C_Q means little. Q is 2.85783 for ²H, −25.58 for ¹⁷O, 772 for ¹¹⁵In, 107 for ⁷¹Ga and 122 for ⁶⁷Zn, in mb (Pyykkö, Mol. Phys. 116, 1328, 2018), the last good to 8%. The cores are frozen, so their polarisation is left out. The atoms described are any H, any hydroxyl's O, the nearest metal to any H on metal and, where electrons are trapped, the nearby metal or pair of metals whose spheres gain most s electrons in r²SCAN. Beside an H, those must also match the metals that hold the electrons in our DFT code. If that leaves no O or no metal, the most changed one is added, which is that within 4 Å whose 1s level the defect moves most, up or down. In, Ga and Zn count as bonded to O within 2.65, 2.35 and 2.5 Å, and to H within 2.45, 2.2 and 2.25, and H to O within 1.3.", "film's_making": "The film is modelled by 8 cubic, periodic and stoichiometric cells of 168 atoms, with no surface and no hydrogen of their own. A learned potential cooled each from a melt, at 10 K/ps from 1,900 to 700 K, in a swollen box that it then released, which left it less dense, with wider voids. r²SCAN relaxed the cells to zero pressure, though a cube keeps a shear stress of about 1 GPa, and aged them: it put a vacancy (neutral, and +2) or a proton at each O, or a hydride beside each metal atom, relaxed, undid that and relaxed again, and kept any form that was over 0.04 eV lower with no O–O or metal–metal bond. A wider search can still find lower ones. A sputtered or ALD film isn't made so, and its structure may differ.", "known_errors": "Against PySCF's r²SCAN with all electrons in 11 small molecules, the gradients at In, Ga and Zn were on average 10 to 12% too small with the usual potentials, and 2 to 4% with semicore ones, which free the next s and p shells. With either they were about 4% too small at O, and 3% too large at H. In four cells of amorphous InGaZnO₄, semicore potentials raised In's by 10%, Ga's by 9% and Zn's by 4%. No value here is corrected for that. In five defects' cells with the usual potentials, a cutoff of 600 eV or four k-points moved an element's in r²SCAN by under 1% on average. No larger cell was tried, and no second code has repeated a film.", "lab_check": "Against seven measured couplings of Zn, Ga and O in crystalline oxides and hydroxides, r²SCAN's median miss was 20%, which misses our bar of 15%, LAK's 20% and HSE06's 18%. r²SCAN's were 20 to 26% too small at three Ga, 43% at the one Zn, and up to 17% too large at three O. With semicore potentials, which we tried afterwards, its median miss was 18%. We found none at In or H, or in a film.", "series": "Quadrupole couplings: single H atoms in oxygen vacancies in amorphous InGaZnO₄ of low density (4.75 g/cm³)", "cell": {"name": "cell 5, site 116", "atoms_with_no_defect": "In24 Ga24 Zn24 O96", "side_Å": 13.77, "film's_density_g/cm³": 4.75}, "charge": "+1", "hydrogen_is": "H on metal", "metals_about_the_vacant_site_in_the_perfect_film": "In3", "atoms_within_4_Å_of_the_defect_or_described_below,_by_their_numbers_in_this_cell,_xyz_in_Å": "the vacant site: -0.19 -0.07 -0.19; H 167: 0.00 0.00 0.00; In 16: -0.66 -0.77 1.53; In 15: 0.91 -0.80 -1.85; In 4: -0.64 1.99 -0.56; O 127: 0.33 1.18 -2.24; O 111: -2.47 -1.30 0.34; O 126: -0.34 2.40 1.46; O 125: 0.10 -2.63 1.25; O 107: 2.70 0.32 -1.13; O 104: -0.71 -2.32 -2.27; Zn 71: -3.32 0.36 -0.41; O 115: -2.63 2.13 -0.91; Zn 56: 0.07 -3.41 -0.57; O 105: 1.79 -2.65 -1.10; Zn 60: -2.57 -2.12 -1.47; O 152: -2.23 -0.03 2.70; O 98: 0.25 -0.52 3.46; In 3: 2.11 2.31 -1.86; O 92: 0.76 3.54 -0.70; O 153: 3.35 -0.91 1.29; O 150: -3.34 -0.50 -2.17", "nuclei": [{"nucleus": "²H of atom 167", "is": "an H on metal", "neighbours_(and_how_many_O_each_metal_has)": "In at 1.83 Å (4 O), In at 2.16 Å (4 O), In at 2.21 Å (5 O); nearest O at 2.55 and 2.81 Å", "C_Q_MHz": {"r²SCAN": 0.046, "LAK": 0.048, "HSE06": 0.047}, "η": {"r²SCAN": 0.65, "LAK": 0.67, "HSE06": 0.67}}, {"nucleus": "¹⁷O of atom 127", "is": "the most changed O within 4 Å", "neighbours_(and_how_many_O_each_metal_has)": "In at 2.09 Å (4 O), In at 2.10 Å (5 O), In at 2.14 Å (5 O)", "from_the_defect_Å": 2.46, "in_the_perfect_film": "In at 2.08 Å (5 O), In at 2.16 Å (6 O), In at 2.17 Å (5 O)", "moved_from_there_Å": 0.28, "in_the_perfect_film_in_r²SCAN": {"C_Q_MHz": 3.57, "η": 0.67}, "C_Q_MHz": {"r²SCAN": 4.45, "LAK": 4.22, "HSE06": 4.49}, "η": {"r²SCAN": 0.38, "LAK": 0.39, "HSE06": 0.41}}, {"nucleus": "¹¹⁵In of atom 16", "is": "the nearest metal to an H on metal", "neighbours": "O at 2.03, 2.10, 2.15 and 2.23 Å; H at 1.83 Å; nearest metal Ga at 2.96 Å", "from_the_defect_Å": 1.83, "in_the_perfect_film": "O at 2.00, 2.08, 2.10, 2.15 and 2.25 Å; nearest metal Ga at 2.95 Å", "moved_from_there_Å": 0.17, "in_the_perfect_film_in_r²SCAN": {"C_Q_MHz": -211, "η": 0.96}, "C_Q_MHz": {"r²SCAN": 213, "LAK": 210, "HSE06": 224}, "η": {"r²SCAN": 0.78, "LAK": 0.79, "HSE06": 0.79}}], "other_atoms_within_4_Å": {"columns": "the atom (and its neighbours), its distance from the defect in Å, C_Q in MHz in the perfect film in r²SCAN, the same here in r²SCAN, LAK and HSE06, and η here in r²SCAN", "rows": ["In 15 (5 O and 1 H, was 6 O) 2.12 220 -242 -238 -258 0.55", "In 4 (4 O and 1 H, was 5 O) 2.14 115 319 316 337 0.09", "O 111 (In2Zn2) 2.64 -1.91 -1.23 -1.09 -1.32 0.49", "O 126 (In2Ga) 2.83 3.16 2.98 2.70 3.16 0.74", "O 125 (InGaZn, was In2GaZn) 2.92 -1.95 4.22 3.85 4.48 0.83", "O 107 (In2Ga2) 2.95 2.41 1.91 1.84 1.97 0.88", "O 104 (InGaZn2) 3.10 3.45 3.78 3.53 3.93 0.58", "Zn 71 (4 O) 3.17 29.4 27.7 28.2 28.0 0.26", "O 115 (InZn3) 3.37 2.96 3.20 3.01 3.34 0.29", "Zn 56 (4 O) 3.38 -39.7 36.5 36.8 37.1 0.84", "O 105 (InZn3) 3.38 -1.28 -1.07 -0.99 -1.13 0.73", "Zn 60 (4 O) 3.39 -5.9 -5.8 -5.8 -6.1 0.59", "O 152 (In2Ga) 3.50 3.28 3.40 3.00 3.64 0.42", "O 98 (InGa2) 3.51 5.31 5.26 4.80 5.45 0.29", "In 3 (5 O) 3.64 412 387 379 410 0.49", "O 92 (In2Ga) 3.69 -3.91 -4.07 -3.86 -4.16 0.58", "O 153 (Ga2Zn) 3.70 5.07 5.04 4.72 5.18 0.41", "O 150 (GaZn2) 3.74 4.69 4.60 4.30 4.75 0.89"]}, "run_times": ["r²SCAN ground state, with core levels and field gradients, in VASP, 2 runs (168 atoms): 758 to 947 s each on 16 vCPUs (AMD EPYC, Intel Xeon).", "LAK ground state, with core levels and field gradients, in VASP (168 atoms): 824 s on 16 vCPUs (Intel Xeon).", "HSE06 ground state, with core levels and field gradients, in VASP (168 atoms): 3,264 s on 16 vCPUs (AMD EPYC)."]}